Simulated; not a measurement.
{"formula": "K6PbF8", "space_group": "R-3", "property": "refractive index and optical absorption", "method": {"name": "r²SCAN by independent particles, moved to HSE06's gap, without excitons, local fields, phonons or spin–orbit coupling", "program": "dft", "known_error": "In our tests on 54 crystals with direct gaps over 1.2 eV, it missed the refractive index measured below the gap by 3% on average, while Abbe numbers were about a quarter too high, and absorption near the edge was often only half the measured."}, "notes": ["The onsets share the error of HSE06's gap. In our tests on ten halides of Tl or Pb, HSE06 without spin–orbit coupling missed the measured gap by 0.3 eV on average, either way.", "In our tests on five halides of Tl or Pb, HSE06's gap with the coupling was 0.4 to 1.0 eV narrower than the measured one.", "Coordinates of k are in the reciprocal axes of the conventional cell.", "The remaining notes are on the crystal's structure and ground state.", "Without spin–orbit coupling, the gap in r²SCAN of a halide of Tl or Pb is typically about 10% too narrow.", "With spin–orbit coupling a gap in r²SCAN is usually too narrow, so it needn't be nearer the real one than the gap without."], "caution": "Some of these results are doubtful; see the notes after them.", "structure": {"cell": {"a": 7.777, "c": 16.069}, "sites": [["K", "18f", 0.0179, 0.4126, 0.9166], ["Pb", "3a", 0, 0, 0], ["F", "6c", 0, 0, 0.3364], ["F", "18f", 0.0119, 0.2613, 0.088]], "relaxed_in": "r²SCAN", "starting_structure": "a calculated one from the Alexandria database"}, "values": {"refractive_index_at_long_wavelengths": 1.49, "electronic_permittivity": 2.23, "refractive_index_at_589_nm": 1.51, "birefringence_at_long_wavelengths": 0.002, "birefringence_at_589_nm": 0.002, "abbe_number": 51, "onset_of_direct_absorption_at_1_per_μm_eV": 6.47, "onset_above_band_gap_eV": 0.02, "onset_of_direct_absorption_at_10_per_μm_eV": 6.52, "direct_absorption_at_589_nm_per_μm": 0, "efficiency_of_an_ideal_solar_cell_0.5_μm_thick_by_direct_absorption_percent": 0.0}, "ground_state": {"method": "r²SCAN", "program": "dft", "energy_above_hull_meV_per_atom": 53, "magnetic_order": "none"}, "notes_on_the_results": {"notes": ["Every transition is moved up by 0.90 eV, which makes the least direct gap 6.47 eV, as in HSE06. The band gap in HSE06 is 6.45 eV, and without phonons nothing is absorbed between the two.", "The transition across r²SCAN's least direct gap, at the zone-boundary point k = (0, 0, 1.5), is allowed: its Kane energy 2|p|²/m is 1.43 eV, as a mean over polarisations (0.00 across c and 4.3 along c).", "The polarisations' onsets lie close together: their spread, from where one reaches 1 per μm to where all do, is 0.01 eV.", "Up to 13 eV, the mean ε₂, smoothed by 0.1 eV, has 6 peaks, of which the lowest in energy and the most prominent are 2.4 at 6.7 eV, 2.8 at 7.1 eV, 3.1 at 9.2 eV and 1.7 at 12.0 eV.", "Spin–orbit coupling, which is left out, narrows the least direct gap by 0.63 eV, and may move the onsets by as much."]}, "run_times": {"this_property": ["HSE06 single point with band energies (15 atoms, 3×3×3 k-mesh, bands at 3 k-points): 17 s on 16 vCPUs (Intel Xeon).", "r²SCAN single point with independent-particle optics (15 atoms, 4×4×4 k-mesh, 122 bands, k·p interpolation between the k-points): 99 s on 4 vCPUs (Intel Xeon).", "r²SCAN single point with independent-particle optics (15 atoms, 4×4×4 k-mesh, 1 k-point for the optics, 37 empty bands): 18 s on 4 vCPUs (Intel Xeon).", "Together these used 12 vCPU-minutes."]}}